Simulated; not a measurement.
{"formula": "Cs4AuI3", "space_group": "Cmmm", "property": "spin–orbit splittings at the band edges", "method": {"name": "r²SCAN with spin–orbit coupling", "program": "dft", "known_error": "In our tests on 11 semiconductors with no atom heavier than tellurium, r²SCAN's split-off energies were typically 5% under the measured ones (in Carrier and Wei, arXiv:cond-mat/0403409), while its gaps are usually too narrow, and its spin splittings have had only one test against measurement (Sakano et al., arXiv:1205.3005)."}, "notes": ["The bands, and so the gap, were made self-consistent with spin–orbit coupling, with no atom moved.", "The crystal has an inversion, which with time reversal keeps every level twofold, so no band's spins are split.", "Coordinates of k are in the reciprocal axes of the conventional cell.", "The remaining notes are on the crystal's structure and ground state.", "In our tests on compounds of Rh, Ir, Pd, Pt or Au with oxygen or a halogen, the gap in r²SCAN+rVV10 was typically 30 to 50% narrower than HSE06's, which may itself be too wide."], "values": {"r²SCAN_gap_without_the_coupling_eV": 3.77, "r²SCAN_gap_with_the_coupling_eV": 3.69, "valence_top_at": "zone-boundary point k = (0.5, 0.5, 0)", "conduction_bottom_at": "near k = (0.17, 0, 0.5)", "valence_spin_splitting_meV": 0, "valence_spin_splitting_coefficient_α_eV_Å": 0, "conduction_spin_splitting_meV": 0, "conduction_spin_splitting_coefficient_α_eV_Å": 0}, "structure": {"cell": {"a": 10.69, "b": 15.109, "c": 5.342}, "sites": [["Cs", "4g", 0.2615, 0, 0], ["Cs", "4j", 0, 0.2564, 0.5], ["Au", "2c", 0.5, 0, 0.5], ["I", "2d", 0, 0, 0.5], ["I", "4e", 0.25, 0.25, 0]], "relaxed_in": "r²SCAN+rVV10", "starting_structure": "a calculated one from the Alexandria database"}, "ground_state": {"method": "r²SCAN+rVV10", "program": "dft", "energy_above_hull_meV_per_atom": 66, "magnetic_order": "none"}, "notes_on_the_results": {"notes": ["Without the coupling, neither edge is a threefold level that lies clear of the other bands, so no split-off energy is given."]}, "run_times": {"this_property": ["r²SCAN single point, 2 runs (8 atoms): 9 s (24 k-points) and 15 s (96 k-points) on 4 vCPUs (Intel Xeon).", "r²SCAN single point with band energies, 3 runs (8 atoms, 24 k-points): from 18 s (bands at 20 k-points) to 32 s (bands at 49 k-points) on 4 vCPUs (Intel Xeon), summing to 81 s.", "r²SCAN+SOC single point with band energies (8 atoms, 24 k-points, with a search for the band edges over many further k-points): 7 s on 16 vCPUs (AMD EPYC).", "Together these used 8.9 vCPU-minutes."]}}